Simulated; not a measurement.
{"formula": "Cs2KLiSe2", "space_group": "Ibam", "property": "spin–orbit splittings at the band edges", "method": {"name": "r²SCAN with spin–orbit coupling", "program": "dft", "known_error": "In our tests on 11 semiconductors with no atom heavier than tellurium, r²SCAN's split-off energies were typically 5% under the measured ones (in Carrier and Wei, arXiv:cond-mat/0403409), while its gaps are usually too narrow, and its spin splittings have had only one test against measurement (Sakano et al., arXiv:1205.3005)."}, "notes": ["The bands, and so the gap, were made self-consistent with spin–orbit coupling, with no atom moved.", "The crystal has an inversion, which with time reversal keeps every level twofold, so no band's spins are split.", "Coordinates of k are in the reciprocal axes of the conventional cell.", "The remaining notes are on the crystal's structure and ground state.", "The gap in r²SCAN+rVV10 is typically 20 to 30% too narrow, by our tests."], "structure": {"cell": {"a": 7.369, "b": 15.651, "c": 6.997}, "sites": [["Cs", "8j", 0.2416, 0.3265, 0], ["K", "4a", 0, 0, 0.25], ["Li", "4b", 0.5, 0, 0.25], ["Se", "8j", 0.2058, 0.5957, 0]], "relaxed_in": "r²SCAN+rVV10", "starting_structure": "a calculated one from the Alexandria database"}, "values": {"r²SCAN_gap_without_the_coupling_eV": 2.8, "r²SCAN_gap_with_the_coupling_eV": 2.72, "valence_top_at": "zone-boundary point k = (0, 1, 0)", "conduction_bottom_at": "Γ", "valence_spin_splitting_meV": 0, "valence_spin_splitting_coefficient_α_eV_Å": 0, "conduction_spin_splitting_meV": 0, "conduction_spin_splitting_coefficient_α_eV_Å": 0}, "ground_state": {"method": "r²SCAN+rVV10", "program": "dft", "energy_above_hull_meV_per_atom": 45, "magnetic_order": "none"}, "notes_on_the_results": {"notes": ["Without the coupling, neither edge is a threefold level that lies clear of the other bands, so no split-off energy is given."]}, "run_times": {"this_property": ["r²SCAN single point, 2 runs (12 atoms): 17 s (32 k-points) and 23 s (96 k-points) on 4 vCPUs (Intel Xeon).", "r²SCAN single point with band energies, 2 runs (12 atoms, 32 k-points): 20 s (bands at 11 k-points) and 23 s (bands at 30 k-points) on 4 vCPUs (Intel Xeon).", "r²SCAN+SOC single point with band energies (12 atoms, 32 k-points, with a search for the band edges over many further k-points): 21 s on 16 vCPUs (Intel Xeon).", "Together these used 11 vCPU-minutes."]}}